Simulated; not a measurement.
{"formula": "CeMoF6", "space_group": "P312", "property": "refractive index and optical absorption", "method": {"name": "r²SCAN+U by independent particles, moved to HSE06's gap, without excitons, local fields, phonons or spin–orbit coupling", "program": "dft", "known_error": "We have no test on magnets, and in our tests on 54 other crystals with direct gaps over 1.2 eV, it missed the refractive index measured below the gap by 3% on average."}, "notes": ["Spin–orbit coupling, which is left out, splits a partly filled f shell, and may change the gap and this spectrum markedly.", "The onsets share the error of HSE06's gap. In our one test on a magnet of a 4d or 5d metal HSE06's gap was about 2 eV wider than the measured one, and in 44 magnetic insulators of 3d metals it missed by 0.7 eV on average.", "Coordinates of k are in the reciprocal axes of the conventional cell.", "The remaining notes are on the crystal's structure and ground state.", "The gap in r²SCAN+U may be too narrow, but a U on Mo or W can also open a gap in a crystal that is really a metal.", "r²SCAN+U can choose the wrong magnetic order, or give one to a crystal that really has none."], "caution": "Some of these results are doubtful; see the notes after them.", "values": {"refractive_index_at_long_wavelengths": 1.5, "electronic_permittivity": 2.24, "refractive_index_at_589_nm": 1.51, "refractive_index_at_589_nm_by_polarisation": {"across c": 1.5, "along c": 1.52}, "birefringence_at_long_wavelengths": 0.024, "birefringence_at_589_nm": 0.025, "abbe_number": 80, "onset_of_direct_absorption_at_1_per_μm_eV": 5.97, "onset_above_band_gap_eV": 1.48, "onset_of_direct_absorption_at_10_per_μm_eV": 6.13, "direct_absorption_at_589_nm_per_μm": 0, "efficiency_of_an_ideal_solar_cell_0.5_μm_thick_by_direct_absorption_percent": 0.0}, "structure": {"cell": {"a": 5.355, "c": 5.349}, "sites": [["Ce", "1a", 0, 0, 0], ["Mo", "1d", "1/3", "2/3", 0.5], ["F", "6l", 0.0324, 0.358, 0.2638]], "relaxed_in": "r²SCAN+U (U = 1 eV on Ce and 2.7 eV on Mo)", "starting_structure": "a calculated one from the Alexandria database"}, "ground_state": {"method": "r²SCAN+U", "program": "dft", "energy_above_hull_meV_per_atom": 80, "magnetic_order": "ferromagnetic"}, "notes_on_the_results": {"notes": ["Every transition is moved up by 2.37 eV, which makes the least direct gap 4.60 eV, as in HSE06. The band gap in HSE06 is 4.50 eV, and without a phonon or the flip of a spin nothing is absorbed between the two. The spectrum's run in the DFT code moved the transitions up by 1.92 eV, and our own script moved them from there to HSE06's direct gap, keeping their dipoles and finding the change in ε₁ by the Kramers–Kronig relation.", "The transition across r²SCAN+U's least direct gap, at a point near k = (0.67, −0.33, 0.16), is forbidden or nearly so: its Kane energy 2|p|²/m is under 0.01 eV. No transition at that point up to 3.0 eV higher has a mean Kane energy of 1 eV.", "Direct absorption that is under 1 per μm, but can still matter in a thick piece, begins at the least direct gap of 4.60 eV.", "The polarisations' onsets lie close together: their spread, from where one reaches 1 per μm to where all do, is 0.04 eV.", "Up to 12 eV, the mean ε₂, smoothed by 0.1 eV, has peaks of 0.40 at 6.2 eV, 0.35 at 7.0 eV, 0.47 at 8.5 eV and 3.2 at 11.4 eV.", "The mean indices, the absorption, its onsets and the efficiency are from n and k averaged over the three principal polarisations, whose permittivities are the eigenvalues of the complex tensor. The electronic permittivity is the mean of those eigenvalues in the static limit, and so needn't be the mean index squared.", "The shift exceeds the gap that it corrects, so the strength of the absorption near the edge is uncertain. Where that absorption is strong, the index is uncertain too, even at long wavelengths. In a magnet one shift for all transitions is crude, and those within an ion's own shell, which colour many such crystals, are missing. r²SCAN+U misplaces the f levels of Ce, so the transitions from or to them are unreliable.", "The remaining notes are on the crystal's structure and ground state.", "The crystal's relaxation moved far from the starting structure.", "The crystal's relaxation began in space group C2 with 8 atoms in the primitive cell, and ended within 0.03 Å of the higher symmetry of space group P312."]}, "run_times": {"this_property": ["HSE06 single point with band energies, with its SCF unconverged (8 atoms, 4×4×4 k-mesh, bands at 1 k-point, spin-polarised): 40 s on 16 vCPUs (Intel Xeon).", "HSE06 single point with band energies, 3 runs (8 atoms, 4×4×4 k-mesh, bands at 1 k-point, spin-polarised): 2.0 to 4.1 min each on 16 vCPUs (Intel Xeon), summing to 8.6 min.", "PBEsol+U single point (8 atoms, 3×3×3 k-mesh, spin-polarised): 34 s on 4 vCPUs (Intel Xeon).", "PBEsol+U single point (8 atoms, 3×3×3 k-mesh, spin-polarised): 4 s on 16 vCPUs (Intel Xeon).", "PBEsol+U search for the lowest filling of the orbitals (8 atoms, 3×3×3 k-mesh, spin-polarised, light settings): 73 s on 4 vCPUs (Intel Xeon).", "r²SCAN+U single point with independent-particle optics, 2 runs (8 atoms, 300 k-points, spin-polarised): 69 s (1 k-point for the optics, 30 empty bands) and 4.3 min (45 empty bands, k·p interpolation between the k-points) on 16 vCPUs (Intel Xeon).", "Together these used 4.0 vCPU-hours.", "Of these, the runs added for a hybrid functional (methods run: HSE06, PBEsol+U) used 2.6 vCPU-hours.", "Of these, the runs added for an absorption spectrum (methods run: r²SCAN+U) used 87 vCPU-minutes.", "A calculation may also rest on runs that weren't added for it."]}}